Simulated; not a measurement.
{"formula": "NaLiPd2F6", "space_group": "R3", "property": "refractive index and optical absorption", "method": {"name": "r²SCAN by independent particles, moved to HSE06's gap, without excitons, local fields, phonons or spin–orbit coupling", "program": "dft", "known_error": "We have no test on magnets, and in our tests on 54 other crystals with direct gaps over 1.2 eV, it missed the refractive index measured below the gap by 3% on average."}, "notes": ["In a magnet one shift for all transitions is crude, and those within an ion's own shell, which colour many such crystals, are missing.", "The onsets share the error of HSE06's gap. In our one test on a magnet of a 4d or 5d metal HSE06's gap was about 2 eV wider than the measured one, and in 44 magnetic insulators of 3d metals it missed by 0.7 eV on average.", "Coordinates of k are in the reciprocal axes of the conventional cell.", "The remaining notes are on the crystal's structure and ground state.", "r²SCAN can choose the wrong magnetic order, or give one to a crystal that really has none."], "caution": "The crystal's structure or ground state is in some doubt; see the notes after the results.", "values": {"refractive_index_at_long_wavelengths": 1.73, "electronic_permittivity": 3.0, "refractive_index_at_589_nm": 1.8, "refractive_index_at_589_nm_by_polarisation": {"across c": 1.79, "along c": 1.83}, "birefringence_at_long_wavelengths": 0.034, "birefringence_at_589_nm": 0.044, "abbe_number": 13, "onset_of_direct_absorption_at_1_per_μm_eV": 3.88, "onset_above_band_gap_eV": 0.09, "onset_of_direct_absorption_at_10_per_μm_eV": 3.91, "direct_absorption_at_589_nm_per_μm": 0, "efficiency_of_an_ideal_solar_cell_0.5_μm_thick_by_direct_absorption_percent": 0.1}, "structure": {"cell": {"a": 5.434, "c": 14.89}, "sites": [["Na", "3a", 0, 0, 0], ["Li", "3a", 0, 0, 0.4985], ["Pd", "3a", 0, 0, 0.297], ["Pd", "3a", 0, 0, 0.8004], ["F", "9b", 0.0148, 0.3416, 0.5543], ["F", "9b", 0.0291, 0.6477, 0.0607]], "relaxed_in": "r²SCAN", "starting_structure": "a calculated one from the Alexandria database"}, "ground_state": {"method": "r²SCAN", "program": "dft", "energy_above_hull_meV_per_atom": 31, "magnetic_order": "ferrimagnetic"}, "notes_on_the_results": {"notes": ["Every transition is moved up by 1.76 eV, which makes the least direct gap 3.88 eV, as in HSE06. The band gap in HSE06 is 3.79 eV, and without phonons nothing is absorbed between the two.", "The transition across r²SCAN's least direct gap, at the zone-boundary point k = (0, 0.5, 1), is forbidden or nearly so: its Kane energy 2|p|²/m is under 0.01 eV. No transition at that point up to 3.0 eV higher has a mean Kane energy of 1 eV. But absorption is strong just above that gap, so the transition across the least direct gap doesn't describe the edge.", "Up to 11 eV, the mean ε₂, smoothed by 0.1 eV, has 5 peaks, of which the lowest in energy and the most prominent are 7.6 at 4.1 eV, 2.1 at 5.2 eV, 2.7 at 7.2 eV and 1.1 at 9.5 eV.", "The remaining notes are on the crystal's structure and ground state.", "Its opposed Pd moments are equal, as in an antiferromagnet, and it counts as ferrimagnetic only because no symmetry relates their sites.", "Without a U, the gap in r²SCAN of a compound with moments on an open d shell can be several times too narrow."]}, "run_times": {"this_property": ["HSE06 single point with band energies (10 atoms, 4×4×4 k-mesh, bands at 2 k-points, spin-polarised): 29 s on 16 vCPUs (AMD EPYC).", "r²SCAN single point with independent-particle optics (10 atoms, 7×7×7 k-mesh, 84 bands, k·p interpolation between the k-points, spin-polarised): 38 s on 16 vCPUs (Intel Xeon).", "r²SCAN single point with independent-particle optics (10 atoms, 7×7×7 k-mesh, 1 k-point for the optics, 25 empty bands, spin-polarised): 44 s on 16 vCPUs (Intel Xeon).", "Together these used 30 vCPU-minutes."]}}